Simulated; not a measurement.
{"formula": "Zr3Ge2", "space_group": "P4/mbm", "property": "orbital make-up of the electronic states", "method": {"name": "r²SCAN, with Löwdin's projections of the states", "program": "our DFT code", "known_error": "In our tests on 61 crystals, our DFT code and VASP agreed within 0.05 eV on a centre and 1 point on a share nine times in ten, but another choice of orbitals often changes a share by 10 to 60% of itself, and typically moves a centre by 0.1 eV, or by 0.3 for an early metal's d and 0.7 for a metal's p."}, "notes": ["Our DFT code projects the states on free atoms' orbitals, made orthogonal by Löwdin's method, and our own script averages over energy, so counts and shares are approximate.", "A shell's centre is the mean energy of the middle 80% of its filled states, over all its element's atoms, and its marks are the means around their 10% and 90% points. Its count includes its share of the bonds, so a formally empty shell has one too.", "Energies are from the Fermi level, and states are counted down to −17 eV. A shell may have gaps between its marks, so its centre is a mean and needn't be a level. Weight in a distant band can pull a mark far out, and the centre too.", "Densities of states are of both spins, and are converged to about 5%, except beside narrow peaks and in dips. Those at the Fermi level are averaged over about 0.1 eV, so beside a steep edge they take in its tail.", "The rest of the states lies in shells that aren't named, such as most elements' outer s, or in no orbital, as between the atoms. Most metals' empty p shells aren't projected on, so their neighbours' counts and shares take in part of that weight."], "values": {"filled_shells": {"Zr 4d": {"electrons_per_atom": 3.1, "centre_eV": -1.69, "lower_mark_eV": -5.4, "upper_mark_eV": -0.3}, "Ge 4s": {"electrons_per_atom": 1.3, "centre_eV": -8.96, "lower_mark_eV": -10.4, "upper_mark_eV": -6.3}, "Ge 4p": {"electrons_per_atom": 3.0, "centre_eV": -2.91, "lower_mark_eV": -5.3, "upper_mark_eV": -1.2}}, "states_at_the_fermi_level_per_eV_per_atom": 0.76, "mean_states_per_eV_per_atom_in_ranges_from_the_fermi_level": {"−1.5 to 0 eV": 0.81, "−0.3 to 0 eV": 0.92, "0 to 0.3 eV": 0.59, "0 to 1.5 eV": 0.42}, "shares_at_the_fermi_level_percent": {"Zr 4d": 83, "Ge 4p": 8, "the rest": 9}, "states_at_the_fermi_level_per_eV_per_atom_of_its_element": {"Zr 4d": 1.05, "Ge 4s": 0.008, "Ge 4p": 0.15}}, "structure": {"cell": {"a": 7.212, "c": 3.747}, "sites": [["Zr", "2a", 0, 0, 0], ["Zr", "4h", 0.171, 0.671, 0.5], ["Ge", "4g", 0.3712, 0.8712, 0]], "relaxed_in": "r²SCAN", "starting_structure": "a calculated one from the Alexandria database"}, "ground_state": {"method": "r²SCAN", "program": "our DFT code", "energy_above_hull_meV_per_atom": 0, "magnetic_order": "none"}, "notes_on_the_results": {"notes": ["Within 1.5 eV of the Fermi level the density of states, per eV and atom and averaged over about 0.1 eV, is highest (1.36) at −0.95 eV. It stays above half of that from −1.28 to −0.78 eV. Within 1.5 eV of the Fermi level it is lowest (0.21) at +0.95 eV."]}, "run_times": {"this_property": ["Our DFT code, r²SCAN single point with density of states (10 atoms, 250 k-points, 1,458-point k-mesh for the density of states): 15 s on 16 vCPUs (AMD EPYC)."]}}